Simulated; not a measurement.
{"formula": "Ba3Tb2P4S16", "space_group": "Pbcn", "property": "relaxed structure and ground state", "method": {"name": "PBEsol", "program": "VASP 6.6.1", "in_general": "The crystal is relaxed with density functional theory in VASP, a plane-wave PAW code, using PBEsol, a GGA functional, with spin. DFT starts from a learned potential's guess (PET-MAD or PET-OMat) where that lies near the starting structure, and from the starting structure too where the guess goes far. A few collinear magnetic orders are tried wherever a moment survives, and the relaxation keeps the starting symmetry unless such an order lowers it. All this is at 0 K, for perfectly ordered crystals, without zero-point energy, spin–orbit coupling, a Hubbard U or long-range dispersion forces. VASP gives the energies, forces and stresses, and our own optimiser moves the atoms and the cell, with the stress corrected for the finite cutoff.", "caveats": ["Holding 4f in the core can leave false steps in formation energy against La and Lu, which keep it in the valence. We haven't measured them in PBEsol. A frozen 4f shell overstates the lanthanides' contraction. In our r²SCAN tests against measured cells, insulators' volumes were typically 2% too large with Pr or Nd and 1 to 2% too small with Dy to Tm, against 0.5% too large with Y, La or Lu.", "Our PAW files hold the 4f electrons of Tb in the core, as those of a trivalent ion, so its 4f moments and levels are left out unless a method treats that shell by name."]}, "notes": ["Tb is calculated as trivalent, with its 4f electrons held in the core, so their moment and levels are left out.", "Holding 4f in the core can leave false steps in formation energy against La and Lu, which keep it in the valence. We haven't measured them in PBEsol. A frozen 4f shell overstates the lanthanides' contraction. In our r²SCAN tests against measured cells, insulators' volumes were typically 2% too large with Pr or Nd and 1 to 2% too small with Dy to Tm, against 0.5% too large with Y, La or Lu."], "values": {"volume_Å3_per_atom": 24.19, "density_g_per_cm3": 3.75, "formation_energy_eV_per_atom": -1.222, "band_gap_eV": 2.26, "least_direct_gap_eV": 2.26, "magnetic_order_without_4f_moments": "none"}, "structure": {"cell": {"a": 18.923, "b": 10.204, "c": 12.53}, "sites": [["Ba", "4c", 0, 0.1178, 0.25], ["Ba", "8d", 0.2278, 0.2127, 0.61], ["Tb", "8d", 0.0739, 0.3723, 0.8874], ["P", "8d", 0.1034, 0.4955, 0.1396], ["P", "8d", 0.1312, 0.0599, 0.952], ["S", "8d", 0.0155, 0.3866, 0.0991], ["S", "8d", 0.0305, 0.1184, 0.9141], ["S", "8d", 0.0688, 0.317, 0.6687], ["S", "8d", 0.1468, 0.0671, 0.1153], ["S", "8d", 0.1506, 0.1208, 0.3935], ["S", "8d", 0.1533, 0.4328, 0.2715], ["S", "8d", 0.1702, 0.4939, 0.5129], ["S", "8d", 0.1937, 0.2074, 0.8873]], "relaxed_in": "PBEsol", "starting_structure": "a measured one from the Crystallography Open Database", "before_relaxation": {"space_group": "Pbcn", "cell": {"a": 19.113, "b": 10.261, "c": 12.616}, "sites": [["Ba", "4c", 0, 0.1196, 0.25], ["Ba", "8d", 0.2278, 0.2111, 0.6112], ["Tb", "8d", 0.0736, 0.3715, 0.887], ["P", "8d", 0.1027, 0.4954, 0.1397], ["P", "8d", 0.1312, 0.0609, 0.9514], ["S", "8d", 0.0163, 0.3868, 0.1001], ["S", "8d", 0.0316, 0.1175, 0.9142], ["S", "8d", 0.0695, 0.3189, 0.6675], ["S", "8d", 0.1469, 0.0689, 0.1127], ["S", "8d", 0.1503, 0.1181, 0.3945], ["S", "8d", 0.1528, 0.4327, 0.2698], ["S", "8d", 0.1684, 0.4938, 0.5139], ["S", "8d", 0.1929, 0.2058, 0.8854]]}}, "measured": ["The calculation began from the structure of COD 4000674 (Klawitter et al., Chemistry of Materials, 2005, doi:10.1021/cm051860n)."], "notes_on_the_results": {"notes": ["Relaxed Ba₃Tb₂P₄S₁₆: space group Pbcn, 100 atoms in the primitive cell, 24.19 Å³ per atom, 3.75 g/cm³", "Neighbours: Ba1 has 8 S at 3.22 to 3.37 Å [distorted BaS₈ cube]. Ba2 has 9 S at 3.19 to 3.53 Å. Tb has 8 S at 2.74 to 2.99 Å. P1 and P2 have 4 S at 2.01 to 2.08 Å. S1 and S3 have 1 P at 2.05 to 2.06 Å, 2 Tb at 2.80 to 2.99 Å and 1 Ba at 3.27 to 3.34 Å. S2 and S6 have 1 P at 2.01 to 2.05 Å, 1 Tb at 2.74 to 2.89 Å and 1 Ba at 3.22 to 3.37 Å. S4 has 1 P at 2.07 Å and 3 Ba (1 at 3.24, 1 at 3.27 and 1 at 3.29 Å). S5 has 1 P at 2.02 Å and 2 Ba at 3.22 and 3.37 Å. S7 and S8 have 1 P at 2.03 to 2.08 Å, 1 Tb at 2.77 to 2.82 Å and 2 Ba at 3.19 to 3.53 Å. The shortest Ba–P distance is 3.81 Å.", "Formation energy: −1.222 eV per atom, from bcc Ba (space group Im-3m), hcp Tb (space group P6_3/mmc), black P (space group Cmce; measured enthalpies usually start from red P or else from white P, which lies higher) and orthorhombic S₈ (space group Fddd).", "Magnetism: no moments survive from a start with parallel spins. Tb's 4f moment is left out, since its 4f electrons are held in the core.", "Band gap (PBEsol): 2.26 eV, direct, at a point near k = (0, 0, 0.17). The conduction bands are as low at a point near k = (0.07, 0.17, 0.2), to within 0.01 eV. Here k is in the reciprocal axes of the conventional cell."]}, "run_times": {"this_calculation": ["The learned potential PET-OMat, first guess at the structure, which DFT may not use (100 atoms): 12 s on 4 vCPUs (Intel Xeon).", "VASP, PBEsol single point, 2 runs (100 atoms): 15 min (4 k-points, spin-polarised, light settings) and 26 min (12 k-points) on 32 vCPUs (AMD EPYC).", "The learned potential PET-OMat, finite-difference Hessian to precondition DFT's relaxation (100 atoms): 31 s on 4 vCPUs (AMD EPYC).", "VASP, PBEsol relaxation (100 atoms, 4 k-points, 4 steps): 53 min on 32 vCPUs (AMD EPYC).", "VASP, PBEsol single point with band energies (100 atoms, 4 k-points, bands at 73 k-points): 2.5 h on 32 vCPUs (AMD EPYC).", "Together these used 129 vCPU-hours."]}}